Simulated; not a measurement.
{"formula": "TaV2Ge6", "space_group": "C222", "property": "plasma frequency and Fermi velocity", "method": {"name": "r²SCAN", "program": "The DFT code and BoltzTraP2 26.3.1", "known_error": "In our tests on 28 metals, its plasma frequencies missed the measured ones by 13% in the median and were mostly too high, most of all in the magnets Fe and FeSn, at 1.7 and 2.6 times the measured."}, "notes": ["BoltzTraP2 interpolated the bands from 265 irreducible k-points. The sums over the Fermi surface are at 300 K, without spin–orbit coupling. The plasma frequency is Drude's, unscreened. All electrons are taken to have one mean free path λ, which isn't calculated. Correlations that make electrons heavier are left out.", "These are the figures of the magnetic order that is given, and can change much with that order."], "caution": "The crystal's structure or ground state is in some doubt; see the notes after the results.", "structure": {"cell": {"a": 4.87, "b": 8.374, "c": 6.633}, "sites": [["Ta", "2a", 0, 0, 0], ["V", "4k", 0.25, 0.25, 0.6697], ["Ge", "4g", 0, 0.3348, 0], ["Ge", "8l", 0.2447, 0.4144, 0.339]], "relaxed_in": "r²SCAN", "starting_structure": "a calculated one from the Alexandria database"}, "values": {"plasma_frequency_eV": 2.82, "rms_fermi_velocity_1e5_m_per_s": 3.49, "resistivity_times_mean_free_path_1e-16_ohm_m2": 24.9, "lowest_plasma_frequency_eV": 2.66, "highest_plasma_frequency_eV": 3.07, "resistivity_times_mean_free_path_along_best_axis_1e-16_ohm_m2": 23.9, "resistivity_times_mean_free_path_along_worst_axis_1e-16_ohm_m2": 26.2, "spin_polarisation_of_current_percent": -46}, "ground_state": {"method": "r²SCAN", "program": "dft", "energy_above_hull_meV_per_atom": 92, "magnetic_order": "ferromagnetic", "kind_of_order_is_decided_in_this_method": false}, "notes_on_the_results": {"notes": ["The plasma frequency is 3.07 eV along c, 2.71 along a and 2.66 along b, with a root mean square of 2.82.", "The resistivity times λ is 23.9 × 10⁻¹⁶ Ω m² along c, 24.8 along a and 26.2 along b, with a harmonic mean of 24.9.", "The mean plasma frequency is 1.46 eV for the majority spin and 2.41 eV for the minority spin, which add in squares. In these sums the two spins have 0.21 and 0.17 states per eV and atom, with root-mean-square velocities of 2.42 and 4.48 × 10⁵ m/s. With one relaxation time, the current's spin polarisation is 46%, in favour of the minority spin.", "The remaining notes are on the crystal's structure and ground state.", "The magnetic order is undecided, since the lowest states are too close to rank with confidence. DFT often gives a metal weak moments that the real one lacks, so this one's may not be real."]}, "run_times": {"this_property": ["r²SCAN single point with band energies, 3 runs (9 atoms, 600 k-points, spin-polarised): from 23 s (bands at 111 k-points) to 52 s (bands at 320 k-points) on 16 vCPUs (AMD EPYC), summing to 1.9 min.", "BoltzTraP2, band interpolation and Boltzmann transport, 2 runs (9 atoms): 12 s (7 bands, 111 irreducible k-points) and 13 s (8 bands, 265 irreducible k-points) on 4 vCPUs (AMD EPYC).", "Together these used 31 vCPU-minutes."]}}